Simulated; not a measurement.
{"reaction": "SiMe2(NMe2)2 → SiMe(NMe2)2 + Me", "what": "Loss of Me from bis(dimethylamino)dimethylsilane as a radical, in the gas", "ligands": {"Me": "methyl", "NMe2": "dimethylamido"}, "about": "Each species is calculated as one uncharged molecule in vacuum, in its lowest form found, whatever its form in a real solid, liquid or vapour. Molecules are chosen to fill series, and some have never been made.", "series": ["Loss of Me from MMe2(NMe2)2 as a radical, in the gas", "Loss of X from Si(NMe2)2X2 as a radical, in the gas", "Loss of Me from SiMe2Z2 as a radical, in the gas", "Loss of Me from SiMeₙ(NMe2)₄₋ₙ as a radical, in the gas"], "method": {"program": "The DFT code, in Gaussian basis sets, with all electrons and scalar relativity (X2C).", "structures": "Shapes, conformers and spins were searched with the learned potential OrbMol-v2. The lowest few of each spin were then relaxed in PBE0-D3(BJ), which also gave the harmonic vibrations. That used x2c-TZVPPall on C and H, and the energies' basis on other atoms.", "energies": "Single points on those structures, each with a search for lower electronic states, in x2c-TZVPPall (quadruple zeta from K on) with added diffuse functions, and with no counterpoise correction. Open shells are unrestricted, and so is a singlet where that lowers it. Each species has the spin that is lowest in ωB97M-V, which is the main method. ωB97M(2) is a double hybrid.", "CCSD(T)": "On restricted Hartree–Fock orbitals, in x2c-TZVPPall, plus MP2's change on going to x2c-QZVPPall with added diffuse functions. Hf to Hg instead have cc-pwCVTZ-PP and cc-pwCVQZ-PP, with core potentials. The valence is correlated, with any shells just under it, and the rest is frozen. It isn't extrapolated to a complete basis.", "thermal_terms": "An ideal gas at 1 bar, of rigid rotors with PBE0-D3(BJ)'s unscaled harmonic vibrations. The entropy of modes under about 100 cm⁻¹ is damped by Grimme's formula. Only one conformer counts, so entropies and free energies of floppy molecules are rough. All the methods share these terms, and the spin–orbit shift.", "charges_and_bond_orders": "Intrinsic charges and spin populations come from the DFT code's own form of intrinsic atomic orbitals, and bond orders are Wiberg–Mayer indices in similar orbitals.", "spin_orbit_coupling": "Only degenerate radicals' first-order lowering is counted, from their PBE0 orbitals, or for a free atom from the DFT code's built-in PBE atom."}, "check_against_measurements": "On 36 measured main-group bond enthalpies (nearly all to H, halogens or alkyls, and none of them to Ga or In), ωB97M-V is off by a mean of 10 kJ/mol (3.1%), and passes the marks that were set beforehand. Its changes between like molecules are 18% off, and 40 of the 40 clear ones have the right sign. The other methods' mean errors are PBE0-D3(BJ) 4.7% on 39, r²SCAN-D4 5.4% on 39, ωB97M(2) 3.3%, CCSD(T) 3.3% on 38. Cases that the two ωB97M functionals were probably fitted to don't count for those.", "check_of_the_search": "Of 139 random reactions that were searched again, with 2.5 times the effort and other random starts, 0 of 263 species and 2 of 32 saddles came out over 4 kJ/mol lower. The largest fall in a barrier was 41 kJ/mol (13%). The reaction enthalpies moved by a mean of 0.1 kJ/mol (0.04%). That leaves out 1 whose repeat hadn't ended.", "products_less_reactants": {"enthalpy_at_298_K_kJ_per_mol": {"ωB97M-V": 394.1, "PBE0-D3(BJ)": 369.9, "r²SCAN-D4": 351.5, "ωB97M(2)": 390.3, "CCSD(T)": 381.8}, "agreement": "The 5 values agree on its sign. They span 43 kJ/mol, or 11% of ωB97M-V's.", "its_parts_kJ_per_mol": {"ωB97M-V electronic energy": 408.9, "spin–orbit shift": 0.0, "PBE0-D3(BJ) zero-point energy": -20.1, "heating to 298 K": 5.3}, "PBE0-D3(BJ)_entropy_at_298_K_J_per_mol_K": 173, "ωB97M-V_Gibbs_energy_at_1_bar_kJ_per_mol": {"298 K": 343, "500 K": 307, "700 K": 272}, "D3(BJ)_dispersion's_part_of_PBE0's_value_kJ_per_mol": 11.0}, "the_broken_bond_in_PBE0-D3(BJ)": {"ligand": "Me", "distances_Å": {"Si–C": 1.873}, "bond_order": 0.84, "relaxed_force_constant_N_per_m": 280, "ligand's_intrinsic_charge_e": -0.32, "ligand's_Bader_charge_e": -0.72, "electronic_energy_to_part_the_unrelaxed_fragments_kJ_per_mol": 423, "their_relaxation_afterwards_kJ_per_mol": {"the rest": -2, "the ligand": -37}}, "ceilings_on_the_rate": {"method": "A rough ceiling, as no path was searched: the equilibrium constant, times the rate at which the two products would rejoin if every collision of hard spheres 5 Å across did so, and at most kT/h. A barrier to rejoining, a change of spin or the need to line up makes the real rate lower, perhaps by powers of ten. It's the forward rate alone, in the high-pressure limit, so a small molecule at a reactor's pressure can be far slower, and a surface far faster. The rates aren't checked against measurements, and an error of 10 kJ/mol changes one 8-fold at 300 °C. The methods share their entropies, whose error can be tenfold too, and isn't in the spread.", "200 °C": {"log10_of_the_rate_per_s": {"ωB97M-V": -24.4, "PBE0-D3(BJ)": -21.7, "r²SCAN-D4": -19.7, "ωB97M(2)": -24.0, "CCSD(T)": -23.0}, "spread_across_methods_in_powers_of_ten": 4.7, "in_ωB97M-V": {"set_by": "the products' parting", "ΔH_kJ_per_mol": 394, "log10_of_the_prefactor_of_exp(−ΔH/RT)_per_s": 19.1}}, "300 °C": {"log10_of_the_rate_per_s": {"ωB97M-V": -16.8, "PBE0-D3(BJ)": -14.6, "r²SCAN-D4": -12.9, "ωB97M(2)": -16.5, "CCSD(T)": -15.7}, "spread_across_methods_in_powers_of_ten": 3.9, "in_ωB97M-V": {"set_by": "the products' parting", "ΔH_kJ_per_mol": 394, "log10_of_the_prefactor_of_exp(−ΔH/RT)_per_s": 19.1}}, "400 °C": {"log10_of_the_rate_per_s": {"ωB97M-V": -11.5, "PBE0-D3(BJ)": -9.6, "r²SCAN-D4": -8.2, "ωB97M(2)": -11.2, "CCSD(T)": -10.6}, "spread_across_methods_in_powers_of_ten": 3.3, "in_ωB97M-V": {"set_by": "the products' parting", "ΔH_kJ_per_mol": 393, "log10_of_the_prefactor_of_exp(−ΔH/RT)_per_s": 19.0}}}, "species": [{"species": "SiMe2(NMe2)2", "name": "bis(dimethylamino)dimethylsilane", "formula": "C6H18N2Si", "spin": "singlet", "starts_relaxed": {"by the learned potential": 32, "by DFT, until clearly higher": 1}, "in_PBE0-D3(BJ)": {"bonds_to_the_centre": [{"ligand": "Me", "count": 2, "distances_Å": {"Si–C": 1.873}, "bond_order": 0.84, "relaxed_force_constant_N_per_m": 280, "ligand's_intrinsic_charge_e": -0.32}, {"ligand": "NMe2", "count": 2, "distances_Å": {"Si–N": 1.725}, "bond_order": 0.84, "relaxed_force_constant_N_per_m": 393, "ligand's_intrinsic_charge_e": -0.36}], "angles_degrees": {"C–Si–C": [109], "C–Si–N": [108, 114], "N–Si–N": [106]}, "centre's_charge_e": {"intrinsic": 1.36, "Bader": 3.01}, "dipole_moment_D": 0.07, "highest_filled_level_eV": -5.99, "orbital_gap_eV": 5.73, "zero_point_energy_kJ_per_mol": 628.7, "entropy_at_298_K_J_per_mol_K": 477, "strongest_harmonic_infrared_bands_[cm⁻¹,km/mol]": [[1022, 224], [1241, 133], [1327, 146], [2971, 428], [3013, 203]], "atoms_Å": "Si 0.000 0.000 0.000; C 1.842 0.136 0.307; H 2.139 1.159 0.547; H 2.374 -0.159 -0.602; H 2.187 -0.516 1.112; C -0.422 -1.795 -0.328; H -0.202 -2.379 0.570; H -1.482 -1.927 -0.557; H 0.159 -2.224 -1.147; C -0.241 0.728 2.696; N -0.808 0.657 1.376; C -2.242 0.797 1.371; H 0.846 0.664 2.657; H -0.602 -0.078 3.353; H -0.500 1.678 3.180; H -2.620 0.770 0.348; H -2.544 1.755 1.814; H -2.743 0.002 1.943; C -0.714 0.389 -2.682; N -0.542 0.919 -1.356; C -0.459 2.358 -1.331; H -1.619 0.799 -3.150; H 0.130 0.631 -3.346; H -0.819 -0.695 -2.658; H -1.364 2.810 -1.757; H -0.362 2.712 -0.304; H 0.398 2.738 -1.908"}}, {"species": "SiMe(NMe2)2", "name": "bis(dimethylamido)(methyl)silicon", "formula": "C5H15N2Si", "spin": "doublet", "⟨S²⟩_in_ωB97M-V": 0.752, "starts_relaxed": {"by the learned potential": 32, "by DFT, until clearly higher": 2}, "in_PBE0-D3(BJ)": {"bonds_to_the_centre": [{"ligand": "Me", "count": 1, "distances_Å": {"Si–C": 1.885}, "bond_order": 0.88, "relaxed_force_constant_N_per_m": 253, "ligand's_intrinsic_charge_e": -0.3}, {"ligand": "NMe2", "count": 2, "distances_Å": {"Si–N": 1.725}, "bond_order": 0.9, "relaxed_force_constant_N_per_m": 409, "ligand's_intrinsic_charge_e": -0.35}], "angles_degrees": {"C–Si–N": [108, 114], "N–Si–N": [107]}, "centre's_charge_e": {"intrinsic": 0.96, "Bader": 2.24}, "centre's_intrinsic_spin_population": 0.73, "dipole_moment_D": 0.99, "highest_filled_level_eV": -4.64, "orbital_gap_eV": 3.37, "zero_point_energy_kJ_per_mol": 530.3, "entropy_at_298_K_J_per_mol_K": 455, "strongest_harmonic_infrared_bands_[cm⁻¹,km/mol]": [[1017, 221], [1322, 110], [2982, 304], [2990, 123], [3013, 103]], "atoms_Å": "Si 0.000 0.000 0.000; C -0.547 1.069 -1.453; H -1.636 1.033 -1.518; H -0.248 2.112 -1.310; H -0.146 0.715 -2.404; C -1.970 -0.279 1.931; N -0.768 0.384 1.495; C -0.369 1.476 2.349; H -2.211 -1.104 1.257; H -2.830 0.404 1.954; H -1.853 -0.695 2.941; H -0.181 1.132 3.375; H 0.546 1.934 1.974; H -1.144 2.253 2.401; C 2.368 -0.322 1.374; N 1.693 0.254 0.237; C 2.601 0.669 -0.801; H 3.032 0.413 1.846; H 1.642 -0.650 2.119; H 2.981 -1.188 1.090; H 3.303 1.421 -0.420; H 2.061 1.113 -1.637; H 3.197 -0.169 -1.188"}}, {"species": "Me", "name": "methyl radical", "formula": "CH3", "smiles": "[CH3]", "spin": "doublet", "⟨S²⟩_in_ωB97M-V": 0.753}], "run_times": ["search over shapes, conformers and spins, with the learned potential OrbMol-v2, 3 runs (4 to 27 atoms): 14 to 85 s each on 4 vCPUs (AMD EPYC).", "PBE0-D3(BJ) relaxations and vibrations, in the DFT code, 2 runs (23 to 27 atoms): 85 to 121 s each on 8 vCPUs (AMD EPYC).", "single points in four functionals, with PBE0's charges and bond orders, in the DFT code, 2 runs (23 to 27 atoms): 85 to 93 s each on 8 vCPUs (AMD EPYC).", "PBE0-D3(BJ) relaxations and vibrations, in the DFT code (4 atoms): 14 s on 4 vCPUs (Intel Xeon).", "single points in four functionals, with PBE0's charges and bond orders, in the DFT code (4 atoms): 15 s on 4 vCPUs (AMD EPYC).", "CCSD(T) in a triple-zeta basis, and MP2 in a quadruple-zeta one, in the DFT code (27 atoms): 379 s on 32 vCPUs (AMD EPYC).", "CCSD(T) in a triple-zeta basis, and MP2 in a quadruple-zeta one, in the DFT code (23 atoms): 40 s on one H100.", "CCSD(T) in a triple-zeta basis, and MP2 in a quadruple-zeta one, in the DFT code (4 atoms): 4 s on 4 vCPUs (AMD EPYC).", "PBE0-D3(BJ) single points of the two unrelaxed fragments, in the DFT code (23 atoms): 5 s on 8 vCPUs (AMD EPYC)."]}